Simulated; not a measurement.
{"formula": "C8H8Cu2N8", "space_group": "P2_1/c", "property": "orbital make-up of the electronic states", "method": {"name": "r²SCAN+rVV10, with Löwdin's projections of the states", "program": "our DFT code", "known_error": "In our tests on 61 crystals, our DFT code and VASP agreed within 0.05 eV on a centre and 1 point on a share nine times in ten, but another choice of orbitals often changes a share by 10 to 60% of itself, and typically moves a centre by 0.1 eV, or by 0.3 for an early metal's d and 0.7 for a metal's p."}, "notes": ["Our DFT code projects the states on free atoms' orbitals, made orthogonal by Löwdin's method, and our own script averages over energy, so counts and shares are approximate.", "A shell's centre is the mean energy of the middle 80% of its filled states, over all its element's atoms, and its marks are the means around their 10% and 90% points. Its count includes its share of the bonds, so a formally empty shell has one too.", "Energies are from the valence-band top, and states are counted down to −12 eV. A shell may have gaps between its marks, so its centre is a mean and needn't be a level. Weight in a distant band can pull a mark far out, and the centre too.", "The shares of the highest filled and the lowest empty state are means over any states that are degenerate with them. Those within 0.3 eV can differ, since a flatter band nearby can outweigh that state.", "The rest of the states lies in shells that aren't named, such as most elements' outer s, or in no orbital, as between the atoms. Most metals' empty p shells aren't projected on, so their neighbours' counts and shares take in part of that weight.", "The remaining notes are on the crystal's structure and ground state.", "The gap in r²SCAN+rVV10 is typically 20 to 30% too narrow, by our tests."], "caution": "Some of these results are doubtful; see the notes after them.", "structure": {"cell": {"a": 5.961, "b": 12.711, "c": 8.429, "beta": 118.93}, "sites": [["Cu", "4e", 0.038, 0.1526, 0.4962], ["C", "4e", 0.0302, 0.0286, 0.0878], ["C", "4e", 0.0597, 0.2461, 0.3364], ["C", "4e", 0.4382, 0.5622, 0.8049], ["C", "4e", 0.479, 0.1013, 0.2545], ["N", "4e", 0.0555, 0.2013, 0.7207], ["N", "4e", 0.2914, 0.5657, 0.1319], ["N", "4e", 0.304, 0.0234, 0.2118], ["N", "4e", 0.3176, 0.0388, 0.6004], ["H", "4e", 0.0227, 0.6115, 0.4368], ["H", "4e", 0.0694, 0.0083, 0.8468], ["H", "4e", 0.3504, 0.637, 0.8017], ["H", "4e", 0.4294, 0.1803, 0.202]], "relaxed_in": "r²SCAN+rVV10", "starting_structure": "a measured one from the Crystallography Open Database"}, "values": {"filled_shells": {"Cu 3d": {"electrons_per_atom": 9.6, "centre_eV": -1.03, "lower_mark_eV": -4.0, "upper_mark_eV": -0.2}, "C 2p": {"electrons_per_atom": 2.5, "centre_eV": -6.1, "lower_mark_eV": -9.7, "upper_mark_eV": -2.8}, "N 2p": {"electrons_per_atom": 3.2, "centre_eV": -5.49, "lower_mark_eV": -9.5, "upper_mark_eV": -2.7}, "H 1s": {"electrons_per_atom": 0.6, "centre_eV": -7.67, "lower_mark_eV": -11.0, "upper_mark_eV": -5.0}}, "shares_within_0.3_eV_of_the_valence_band_top_percent": {"Cu 3d": 72, "N 2p": 12, "C 2p": 6, "the rest": 10}, "shares_within_0.3_eV_of_the_conduction_band_bottom_percent": {"C 2p": 56, "N 2p": 28, "H 1s": 3, "Cu 3d": 1, "the rest": 12}, "shares_of_the_highest_filled_state_percent": {"Cu 3d": 67, "N 2p": 11, "C 2p": 8, "the rest": 13}, "shares_of_the_lowest_empty_state_percent": {"C 2p": 55, "N 2p": 27, "H 1s": 2, "Cu 3d": 1, "the rest": 15}}, "ground_state": {"method": "r²SCAN+rVV10", "program": "our DFT code", "energy_above_hull_meV_per_atom": 247, "magnetic_order": "none"}, "notes_on_the_results": {"notes": ["What a shell has below the lowest energy that is counted, as in the 2s bands of N, O and F, is left out, so its count can be short. That limit may run through a band here, so the marks and centres of H 1s may depend on it."]}, "run_times": {"this_property": ["Our DFT code, r²SCAN+rVV10 single point with density of states (52 atoms, 60 k-points, 400-point k-mesh for the density of states): 73 s on 16 vCPUs (AMD EPYC)."]}}